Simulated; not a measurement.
{"formula": "Rb2AgAs3Se6", "space_group": "P2_1/c", "property": "point defect", "of": {"defect": "Rb vacancy", "site": ["Rb", "4e", 0.0799, 0.1105, 0.2328]}, "method": {"name": "r²SCAN+rVV10 supercell at one k-point, searched from several starting structures in PBEsol, corrected for its size, and set against HSE06's band edges", "program": "VASP 6.6.1, with our DFT code for the band edges and the permittivity, and pydefect 0.10.1 for the correction"}, "notes": ["Charges from +1 to −1 were calculated, in a supercell of 96 atoms whose images lie 14.9 Å apart. There, at one mean-value k-point, away from Γ, VASP relaxed seven defect structures with PBEsol, and then, with r²SCAN+rVV10, the best at each charge that the defect held. A relaxation stops, often at its first step in the second functional, once it is predicted to gain under 4 meV more in the first or 8 meV in the second, and that gain is counted. One that runs out of steps may have up to 50 meV left. The size correction (after Kumagai and Oba) uses a static permittivity of 8.1 to 10.9 by axis. Of two sites it is on the one that is lowest at a charge of −1, by 0.02 eV in PBEsol. Its other charges were started only there, and on another site its levels may differ.", "The remaining notes are on the crystal's structure and ground state.", "r²SCAN+rVV10 puts Cu's and Ag's filled d levels too high, so such a compound's gap is typically 0.6 to 1.1 eV too narrow, and can close."], "caution": "Some of these results are doubtful; see the notes after them.", "structure": {"cell": {"a": 12.712, "b": 7.702, "c": 18.233, "beta": 128.44}, "sites": [["Rb", "4e", 0.0799, 0.1105, 0.2328], ["Rb", "4e", 0.2763, 0.6299, 0.6104], ["Ag", "4e", 0.0285, 0.0057, 0.425], ["As", "4e", 0.2811, 0.0905, 0.6541], ["As", "4e", 0.3399, 0.5442, 0.3684], ["As", "4e", 0.3898, 0.1613, 0.5065], ["Se", "4e", 0.0858, 0.2358, 0.0505], ["Se", "4e", 0.1578, 0.6783, 0.231], ["Se", "4e", 0.2241, 0.1051, 0.9182], ["Se", "4e", 0.2531, 0.5832, 0.9567], ["Se", "4e", 0.3855, 0.2113, 0.8086], ["Se", "4e", 0.4567, 0.2354, 0.6606]], "relaxed_in": "r²SCAN+rVV10", "starting_structure": "a measured one from the Crystallography Open Database"}, "values": {"host_band_gap_eV": 2.14, "stable_charges": [0, -1], "transition_levels": [{"charges": "0/-1", "above_valence_band_eV": 0.17, "below_conduction_band_eV": 1.97, "kind": "probably a shallow acceptor"}], "formation_energy_with_fermi_level_at_valence_band_top_eV": {"0": 1.28, "-1": 1.45}, "formation_energy_with_fermi_level_in_mid_gap_eV": 0.38, "growth_for_these_energies": {"favours_the_defect": "most", "chemical_potentials_from_elements_at_0_K_eV": {"Rb": -2.62}, "in_equilibrium_with": ["solid RbAg₂As₃Se₆ from the Materials Project", "solid AgSe₂ (structure by analogy)", "solid As₂Se₃ from the Materials Project"]}, "opposite_growth": {"chemical_potentials_from_elements_at_0_K_eV": {"Rb": -2.16}, "in_equilibrium_with": ["elemental As", "solid RbAg₃Se₂ from the Materials Project", "solid Rb₃AsSe₄ from the Materials Project"], "adds_to_formation_energy_eV": 0.46}, "unpaired_electrons": {"0": 1, "-1": 0}}, "ground_state": {"method": "r²SCAN+rVV10", "program": "our DFT code", "energy_above_hull_meV_per_atom": 0, "magnetic_order": "none"}, "notes_on_the_results": {"notes": ["Aligned by the mean electrostatic potential, HSE06's valence-band top lies 0.30 eV below r²SCAN+rVV10's, and its conduction-band bottom 0.27 eV above r²SCAN+rVV10's, whose gap is 1.57 eV with the supercell's settings. Unless it is said below, a deep level stays put while those edges move, so its depth changes by that edge's shift.", "At a charge of 0 the hole has a wide orbital made of the band's own states, so that hole's energy is counted from the valence-band top, and moves with it from r²SCAN to HSE06.", "At a charge of −1, its 8 nearest Se (at first 3.45 to 4.15 Å away) move about 0.05 Å inwards, its 2 nearest Ag (at first 3.81 to 4.02 Å away) move by under 0.05 Å on average, and its nearest As (at first 4.02 Å away) moves about 0.1 Å inwards. At a charge of 0, with one unpaired electron, its 8 nearest Se (at first 3.45 to 4.15 Å away) move by up to 0.1 Å outwards and 0.2 Å inwards, its 2 nearest Ag (at first 3.81 to 4.02 Å away) move by under 0.05 Å on average, and its nearest As (at first 4.02 Å away) moves about 0.1 Å inwards.", "The following capture's numbers are only for information, and aren't settled, since a carrier has a wide orbital, which so small a cell confines. At a charge of 0 the defect can capture an electron from the conduction-band bottom, which frees 1.97 eV. The atoms then move, by 2.0 amu^½ Å in mass-weighted distance, and give 0.09 eV to phonons, so the emission peaks at 1.88 eV. Of that relaxation, 0.05 eV is the correction for the cell's size, mostly for the ions' polarisation beyond it. The motion and its forces are only those within the cell. They relax too little within the cell for the phonons' energy to be told from noise, but by a classical estimate the band is 0.16 eV wide at half its height at 300 K. As it came, that energy is 18 meV, for a Huang–Rhys factor of 4.9, which is only for information. The two states' parabolas cross 10.3 eV up, which is the classical barrier to capture without light. Any error in HSE06's gap passes into these energies.", "These further numbers aren't settled. At a charge of 0 the search for a trapped hole found one that is bound by 0.49 eV, but only 19% of it lies on its leading atom. The distortion that traps the hole costs 0.18 eV, so that its light would peak at 1.47 eV.", "With the Fermi level at the valence-band top, the formation energy is 1.35 eV at a charge of +1. By these runs that charge is never stable, and in a larger cell the defect may not keep it.", "With the Fermi level less than 0.69 eV below the conduction-band bottom its energy is below zero, so it would form until it had pushed the Fermi level back.", "The level (0/−1) is probably shallow, since nearly all of its depth is the correction for the cell's size."], "on_the_method": {"known_error": "This sort of defect wasn't checked systematically, but donors' levels deeper than 0.1 eV were 0.4 eV from measured ones on average, and anion vacancies' 0.6 eV; formation energies were 0.5 eV off for Schottky and Frenkel pairs, nearly all in halides, and a like calculation of neutral oxygen vacancies was 0.8 eV off."}}, "run_times": {"this_property": ["Our DFT code, r²SCAN single point, 2 runs (48 atoms): 16 s (12 k-points) and 36 s (32 k-points) on 16 vCPUs (Intel Xeon).", "Our DFT code, r²SCAN single point with band energies, 4 runs (48 atoms): from 36 s (18 k-points, bands at 4 k-points) to 1.9 min (12 k-points, bands at 43 k-points) on 16 vCPUs, summing to 4.4 min.", "Our DFT code, HSE06 single point with band energies (48 atoms, 4 k-points, bands at 3 k-points): 3.0 h on 32 vCPUs (Intel Xeon).", "Our DFT code, r²SCAN DFPT Γ-point phonons, permittivity and Born charges with their ground state (48 atoms, 12 k-points, further k-points of its own for the field's response): 9.8 min on 16 vCPUs (Intel Xeon).", "pydefect, finite-size charge corrections, 18 runs: 2 to 3 s each on 4 vCPUs, summing to 40 s.", "Its runs, timed or not, include those on the perfect crystal, and any on an element, but not those behind its hull of competing phases."]}}